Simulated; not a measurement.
{"material": "amorphous SiO₂/largely crystalline HfO₂ with an oxide layer of 50% Sc and 50% Ta, at 10.9×10¹⁴ cations/cm²", "family": "thinner and thicker dipole layers between amorphous silica and largely crystalline hafnia", "design": {"dopant": "Ta", "codopant": "Sc", "share": 50, "cations": 12}, "added_cations_1e14_per_cm2": {"Sc": 5.44, "Ta": 5.44}, "method": "Learned potentials made this structure. NEP89 quenched the two films, and PET-MAD relaxed them, and then, with every mass set to 25 u, melted the middle of the stack at 5000 K, held it at 3200 K for 4.5 ps, cooled it to 1400 K in 9 ps and then to 100 K, and relaxed it. r²SCAN at 500 eV (PAW, Γ point, dipole correction) then relaxed it for up to 12 steps, towards 0.12 eV/Å. Atoms tagged 0 stayed where the potentials put them, and those tagged 2 moved as one body. The undoped stacks' and crystalline oxides' values were calculated beforehand in the DFT code, with the same PAW files. A threshold shift is the vacuum step of a blank, which is the same stack with a layer of HfO₂, less this stack's. The blank's layer has as many cations as this one. What HSE06 adds to the blank is taken from a blank with eight. No cell was tested for whether bonds still join the silica to the hafnia.", "check_against_measurements": "At this dose the method failed its check. With La, Al and Y, mean shifts from the blank were 0.37 V off, where predicting no shift gives 0.29, though the three came out in the measured order. From the stack with no layer, which wasn't the check's zero, they were 0.20 V off. The measured values were interpolated or scaled from other doses, and the other elements and quantities are unchecked at this one. Measured with Sc alone, in other stacks: −0.05 V for a whole film of its oxide, with fixed charge taken out (Adachi et al., ECS Transactions 11(4), 157, 2007). Measured with Ta alone, in other stacks: about +0.1 V from a cap of unknown dose (Sato et al., VLSI Symposium 2008).", "limits": "There is no silicon channel, gate metal or fixed charge, and the layer was put at the interface by hand. The potentials have no explicit long-range electrostatics. PET-MAD's energies favour large dipoles more than r²SCAN's do, so it probably exaggerates differences between layers. The slab's free faces can set its gap. The melt's height is fixed by an assumed volume for each oxide, which the added thickness mostly repeats.", "note": "This is one small glass. Its step scatters from glass to glass by 0.6 to 1.2 V, depending on the layer, so only the mean of many is a prediction. A state's shares are as the DFT code divides it among the atoms, and another division would give other shares.", "zero_of_the_shifts": "The blank only adds HfO₂ to HfO₂, which should shift nothing, yet its vacuum step lies 0.41 ± 0.05 V from that of the stack with no layer, for an unknown cause. So the zero of these shifts is unsure by about that much, and those from the blank were mostly more negative than the measured ones. This layer's mean shift is negative from the blank and positive from the stack with no layer, so the calculation doesn't show which way it moves a threshold.", "threshold_shift_of_all_cells_V": {"mean": -0.111, "standard_error": 0.075, "cells": 128, "mean_from_the_stack_with_no_layer": 0.299}, "r2SCAN": {"vacuum_step_hafnia_less_silica_eV": -2.343, "slab_gap_eV": 3.718, "highest_filled_state_shares": {"O": 0.95, "Si": 0.03, "Hf": 0.0, "Sc": 0.02, "Ta": 0.01}, "lowest_empty_state_shares": {"O": 0.34, "Si": 0.01, "Hf": 0.05, "Sc": 0.03, "Ta": 0.58}, "threshold_shift_V": 0.873, "largest_force_left_eV_per_angstrom": 0.091, "dopants": {"Sc": {"effective_coordination_number": 5.4, "oxygen_bond_angstrom": 2.121, "share_of_its_oxygens_on_Si": 0.33, "share_of_its_oxygens_on_Hf": 0.4}, "Ta": {"effective_coordination_number": 4.83, "oxygen_bond_angstrom": 1.929, "share_of_its_oxygens_on_Si": 0.15, "share_of_its_oxygens_on_Hf": 0.38}}, "Si_O_Si_bridges": 42, "oxygens_on_one_Si": 12, "O_O_bonds": 0}, "structure_from_the_learned_potentials": {"cell_angstrom": [10.5, 10.5, 31.0], "elements": "O O O O O Si Si O Si Si Si O Si Si O O O Si O Si Si O O Si Si Si O O O O O Si O O O O O O O O Si O O O Si O O O O O O O O Si O O O Si Si O Si Si Si O Si O Si O O O O O Hf O O O Hf O Hf O O O O O O O Hf O O O Hf Hf O O O O Hf O O O O O O Hf Hf O Hf O Hf O O Hf O O Hf Hf O O Hf O Hf O Hf O Hf O Hf O O Hf O Hf O O Hf O O O O O O O Hf Hf O O O O Sc O O O O O Sc O O O O Ta O Ta O Ta O O Ta O O O O Ta Sc Sc Ta O O O Sc Sc", "tags": "101011000000111100101101001100010011001110100001010111001011010010110110211222221212112212212221212111111112222111222112211211122212121221211211111111111111111111111111111111111111", "positions_angstrom": [[1.814, 9.707, 11.569], [6.463, 9.793, 5.433], [8.645, 8.572, 14.238], [7.145, 3.904, 5.814], [8.949, 3.405, 12.908], [9.399, 0.83, 9.226], [5.062, 9.721, 6.271], [4.737, 3.018, 6.357], [2.286, 0.317, 6.351], [1.471, 7.931, 7.62], [6.609, 5.971, 8.706], [3.157, 4.156, 8.087], [2.0, 5.471, 12.113], [9.353, 4.764, 12.14], [1.358, 8.265, 9.232], [9.772, 5.907, 18.087], [5.326, 6.929, 8.332], [5.747, 4.28, 6.549], [2.411, 7.01, 12.472], [3.699, 2.698, 7.547], [1.331, 9.7, 10.014], [2.648, 0.818, 13.576], [3.79, 0.089, 5.715], [3.122, 1.418, 14.994], [8.681, 3.822, 6.382], [6.807, 9.943, 8.701], [10.276, 10.198, 9.986], [4.562, 7.568, 11.057], [4.597, 8.189, 6.162], [6.177, 4.528, 8.1], [0.676, 4.201, 8.726], [3.393, 1.412, 9.882], [8.748, 3.639, 8.002], [8.982, 10.395, 5.494], [1.211, 4.2, 16.926], [6.758, 6.3, 10.278], [1.889, 9.407, 7.063], [8.011, 6.479, 7.986], [9.762, 2.239, 9.922], [7.765, 0.648, 9.262], [2.154, 4.124, 9.394], [4.516, 2.015, 8.766], [10.103, 4.11, 15.185], [9.978, 0.842, 7.71], [9.97, 1.032, 6.094], [5.452, 10.163, 7.81], [8.366, 7.775, 5.671], [2.432, 2.702, 10.156], [2.732, 6.909, 7.368], [0.395, 5.27, 12.385], [0.962, 0.732, 5.487], [3.904, 9.131, 13.042], [3.958, 0.786, 11.285], [3.938, 7.552, 12.558], [9.45, 2.54, 5.735], [2.49, 1.681, 7.224], [6.834, 8.042, 12.284], [7.912, 9.303, 6.012], [6.165, 7.724, 10.87], [6.462, 8.992, 9.923], [9.066, 6.73, 6.726], [5.224, 6.128, 16.725], [4.341, 6.862, 7.022], [4.889, 5.607, 6.117], [3.088, 10.356, 12.346], [9.337, 5.275, 6.044], [9.712, 3.732, 9.303], [3.213, 9.741, 17.322], [0.046, 7.358, 7.056], [2.295, 5.272, 10.504], [9.18, 4.695, 10.506], [7.828, 9.237, 7.646], [9.606, 9.386, 24.027], [1.45, 2.443, 21.65], [8.668, 6.212, 15.65], [0.218, 0.636, 23.747], [6.937, 7.635, 25.118], [5.786, 2.386, 25.557], [4.346, 2.384, 24.037], [2.978, 9.377, 25.499], [6.787, 7.647, 19.779], [0.534, 5.886, 25.563], [8.128, 2.798, 16.208], [5.786, 5.889, 25.557], [1.608, 5.864, 21.553], [6.86, 9.344, 21.644], [6.938, 4.136, 25.123], [2.976, 5.88, 25.511], [4.115, 9.435, 21.905], [0.219, 4.134, 23.75], [9.603, 2.386, 24.03], [2.731, 7.609, 21.397], [2.94, 0.634, 23.552], [5.466, 4.134, 23.741], [2.977, 2.376, 25.516], [4.247, 7.68, 20.015], [9.604, 5.886, 24.026], [4.069, 2.405, 21.71], [0.534, 2.383, 25.567], [9.045, 2.378, 21.839], [4.037, 4.29, 19.706], [6.478, 1.018, 20.361], [9.388, 9.351, 21.876], [5.076, 2.356, 19.687], [7.118, 7.177, 14.003], [6.855, 5.966, 21.632], [0.204, 9.371, 20.1], [5.467, 7.632, 23.732], [4.349, 5.882, 24.036], [2.944, 7.622, 23.551], [8.225, 2.39, 25.495], [8.052, 7.657, 21.436], [5.734, 2.564, 17.766], [4.126, 5.823, 21.846], [1.686, 7.631, 25.136], [1.684, 4.131, 25.143], [8.194, 4.136, 23.538], [1.598, 9.388, 21.608], [5.451, 5.899, 20.184], [8.194, 0.64, 23.538], [6.934, 0.636, 25.12], [9.369, 5.924, 21.832], [2.779, 0.646, 21.468], [8.225, 9.386, 25.488], [2.697, 4.139, 21.395], [0.856, 9.593, 18.101], [8.084, 0.52, 21.441], [2.941, 4.124, 23.559], [0.535, 9.384, 25.564], [4.351, 9.382, 24.029], [6.404, 8.549, 15.466], [1.686, 0.632, 25.138], [1.82, 1.238, 16.029], [0.222, 7.636, 23.742], [8.072, 4.26, 21.438], [5.786, 9.386, 25.55], [8.226, 5.89, 25.49], [3.148, 2.3, 18.294], [8.196, 7.634, 23.535], [6.426, 3.844, 20.356], [1.454, 4.041, 19.651], [5.464, 0.636, 23.735], [0.066, 2.406, 20.103], [5.422, 9.418, 20.214], [1.409, 7.706, 19.759], [6.114, 5.984, 18.085], [9.341, 7.722, 19.845], [8.28, 5.752, 12.999], [8.084, 7.138, 18.186], [2.418, 0.218, 9.331], [9.419, 0.592, 19.964], [6.863, 0.378, 15.99], [2.6, 6.081, 18.374], [9.407, 4.095, 19.973], [0.175, 5.873, 20.07], [8.665, 8.722, 17.238], [4.036, 0.457, 19.843], [0.353, 1.9, 18.037], [4.371, 7.571, 16.73], [6.388, 2.217, 16.075], [4.464, 0.611, 15.564], [1.992, 0.698, 17.941], [6.147, 3.304, 14.544], [5.085, 9.467, 16.515], [1.465, 0.707, 19.884], [4.877, 6.66, 13.543], [10.358, 5.707, 16.3], [3.555, 2.926, 15.067], [5.812, 9.659, 18.159], [6.136, 5.797, 15.425], [2.973, 4.554, 13.001], [2.727, 4.308, 17.967], [10.364, 2.321, 16.128], [8.169, 4.21, 14.52], [8.402, 9.671, 15.676], [9.619, 0.544, 15.55], [4.1, 4.921, 16.605], [1.096, 7.087, 16.172], [2.164, 7.915, 17.673], [4.387, 4.585, 14.354]]}, "structure_after_r2SCAN": {"cell_angstrom": [10.5, 10.5, 31.0], "elements": "O O O O O Si Si O Si Si Si O Si Si O O O Si O Si Si O O Si Si Si O O O O O Si O O O O O O O O Si O O O Si O O O O O O O O Si O O O Si Si O Si Si Si O Si O Si O O O O O Hf O O O Hf O Hf O O O O O O O Hf O O O Hf Hf O O O O Hf O O O O O O Hf Hf O Hf O Hf O O Hf O O Hf Hf O O Hf O Hf O Hf O Hf O Hf O O Hf O Hf O O Hf O O O O O O O Hf Hf O O O O Sc O O O O O Sc O O O O Ta O Ta O Ta O O Ta O O O O Ta Sc Sc Ta O O O Sc Sc", "tags": "101011000000111100101101001100010011001110100001010111001011010010110110211222221212112212212221212111111112222111222112211211122212121221211211111111111111111111111111111111111111", "positions_angstrom": [[1.851, 9.68, 11.561], [6.463, 9.793, 5.433], [8.876, 8.452, 14.143], [7.145, 3.904, 5.814], [8.961, 3.342, 12.851], [9.404, 0.822, 9.226], [5.062, 9.721, 6.271], [4.737, 3.018, 6.357], [2.286, 0.317, 6.351], [1.471, 7.931, 7.62], [6.609, 5.971, 8.706], [3.157, 4.156, 8.087], [2.077, 5.384, 12.094], [9.442, 4.688, 12.114], [1.356, 8.257, 9.232], [10.224, 5.783, 17.984], [5.326, 6.929, 8.332], [5.747, 4.28, 6.549], [2.446, 6.92, 12.511], [3.699, 2.698, 7.547], [1.328, 9.689, 10.01], [2.818, 0.868, 13.458], [3.79, 0.089, 5.715], [3.292, 1.376, 14.899], [8.681, 3.822, 6.382], [6.807, 9.943, 8.701], [10.279, 10.194, 9.997], [4.567, 7.539, 11.068], [4.597, 8.189, 6.162], [6.177, 4.528, 8.1], [0.676, 4.201, 8.726], [3.396, 1.388, 9.853], [8.748, 3.639, 8.002], [8.982, 10.395, 5.494], [1.489, 4.037, 16.729], [6.755, 6.28, 10.28], [1.889, 9.407, 7.063], [8.011, 6.479, 7.986], [9.768, 2.234, 9.918], [7.77, 0.639, 9.273], [2.159, 4.102, 9.383], [4.516, 2.015, 8.766], [10.174, 4.024, 15.12], [9.978, 0.842, 7.71], [9.97, 1.032, 6.094], [5.452, 10.163, 7.81], [8.366, 7.775, 5.671], [2.439, 2.68, 10.153], [2.732, 6.909, 7.368], [0.496, 5.114, 12.388], [0.962, 0.732, 5.487], [3.927, 9.082, 13.043], [4.029, 0.7, 11.196], [3.958, 7.496, 12.576], [9.45, 2.54, 5.735], [2.49, 1.681, 7.224], [6.867, 8.037, 12.239], [7.912, 9.303, 6.012], [6.161, 7.71, 10.84], [6.454, 8.978, 9.908], [9.066, 6.73, 6.726], [5.538, 6.031, 16.548], [4.341, 6.862, 7.022], [4.889, 5.607, 6.117], [3.163, 10.309, 12.283], [9.337, 5.275, 6.044], [9.72, 3.72, 9.29], [3.457, 9.622, 17.138], [0.046, 7.358, 7.056], [2.346, 5.252, 10.485], [9.219, 4.694, 10.495], [7.828, 9.237, 7.646], [9.973, 9.245, 23.847], [1.824, 2.281, 21.482], [8.9, 6.22, 15.873], [0.586, 0.495, 23.568], [7.305, 7.495, 24.938], [6.153, 2.245, 25.377], [4.714, 2.243, 23.858], [3.345, 9.237, 25.32], [7.133, 7.512, 19.59], [0.901, 5.746, 25.383], [8.186, 2.62, 16.009], [6.154, 5.748, 25.377], [1.992, 5.713, 21.384], [7.227, 9.197, 21.476], [7.305, 3.996, 24.943], [3.344, 5.74, 25.331], [4.481, 9.265, 21.736], [0.587, 3.993, 23.571], [9.97, 2.245, 23.85], [3.102, 7.473, 21.22], [3.308, 0.494, 23.372], [5.834, 3.993, 23.562], [3.345, 2.236, 25.336], [4.593, 7.53, 19.824], [9.972, 5.745, 23.846], [4.442, 2.282, 21.549], [0.902, 2.242, 25.387], [9.417, 2.236, 21.667], [4.377, 4.139, 19.494], [6.854, 0.873, 20.179], [9.75, 9.203, 21.71], [5.435, 2.205, 19.549], [7.308, 7.154, 13.883], [7.223, 5.82, 21.423], [0.543, 9.214, 19.955], [5.835, 7.491, 23.552], [4.716, 5.741, 23.857], [3.311, 7.481, 23.372], [8.592, 2.249, 25.315], [8.412, 7.507, 21.236], [5.906, 2.423, 17.593], [4.506, 5.674, 21.66], [2.053, 7.49, 24.957], [2.052, 3.99, 24.963], [8.561, 3.995, 23.358], [1.96, 9.253, 21.461], [5.812, 5.757, 19.984], [8.561, 0.499, 23.358], [7.302, 0.496, 24.941], [9.739, 5.776, 21.664], [3.116, 0.502, 21.288], [8.592, 9.246, 25.308], [3.066, 3.989, 21.204], [1.116, 9.408, 17.931], [8.44, 0.375, 21.267], [3.309, 3.983, 23.379], [0.902, 9.243, 25.384], [4.718, 9.242, 23.849], [6.671, 8.4, 15.419], [2.054, 0.491, 24.959], [1.973, 1.117, 15.862], [0.589, 7.496, 23.563], [8.434, 4.119, 21.257], [6.154, 9.245, 25.371], [8.593, 5.749, 25.31], [3.342, 2.108, 18.122], [8.563, 7.493, 23.356], [6.785, 3.694, 20.177], [1.795, 3.864, 19.49], [5.832, 0.495, 23.556], [0.402, 2.26, 19.95], [5.78, 9.266, 20.062], [1.781, 7.581, 19.617], [6.445, 5.86, 17.884], [9.708, 7.572, 19.672], [8.455, 5.72, 13.004], [8.469, 6.975, 17.921], [2.395, 0.214, 9.316], [9.767, 0.433, 19.811], [7.012, 0.235, 15.798], [2.819, 5.883, 18.214], [9.753, 3.952, 19.797], [0.564, 5.732, 19.908], [8.901, 8.72, 17.178], [4.407, 0.329, 19.729], [0.547, 1.756, 17.887], [4.654, 7.453, 16.599], [6.415, 2.062, 15.857], [4.668, 0.572, 15.422], [2.17, 0.55, 17.739], [6.247, 3.2, 14.353], [5.316, 9.378, 16.382], [1.787, 0.539, 19.707], [4.912, 6.598, 13.54], [10.662, 5.587, 16.176], [3.736, 2.875, 15.114], [6.059, 9.563, 18.003], [6.437, 5.668, 15.229], [3.078, 4.445, 12.935], [3.028, 4.119, 17.755], [10.477, 2.218, 16.004], [8.206, 4.126, 14.488], [8.603, 9.567, 15.573], [9.801, 0.447, 15.415], [4.402, 4.846, 16.453], [1.423, 6.938, 15.968], [2.461, 7.739, 17.503], [4.54, 4.52, 14.215]]}, "run_times": ["melt and quench of 2 cells with the learned potential PET-MAD, 64 runs (180 atoms): 2,666 to 7,675 s each on 4 vCPUs (AMD EPYC, Intel Xeon).", "r²SCAN relaxation, 128 runs (180 atoms): 144 to 955 s each on 16 vCPUs (AMD EPYC, Intel Xeon).", "HSE06 single point, 4 runs (180 atoms): 532 to 933 s each on 16 vCPUs (AMD EPYC)."]}